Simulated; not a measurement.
{"formula": "MgCrO4", "space_group": "Cmcm", "property": "point defect", "of": {"defect": "Al on Mg's site"}, "method": {"name": "r²SCAN supercell at one k-point, searched from several starting structures in PBEsol, corrected for its size, and set against HSE06's band edges", "program": "VASP 6.6.1, with our DFT code for the band edges and the permittivity, and pydefect 0.10.1 for the correction", "known_error": "Twenty donors' levels were 0.15 eV from measured ones on average, but the seven deeper than 0.1 eV were 0.4 off and the worst 1.4; formation energies were 0.5 eV off for Schottky and Frenkel pairs, nearly all in halides, and a like calculation of neutral oxygen vacancies was 0.8 eV off."}, "notes": ["Charges from +1 to −1 were calculated, in a supercell of 96 atoms whose images lie 11.0 Å apart. There, at one mean-value k-point, away from Γ, VASP relaxed nine defect structures with PBEsol, and then, with r²SCAN, the best at each charge that the defect held. A relaxation stops, often at its first step in the second functional, once it is predicted to gain under 4 meV more in the first or 8 meV in the second, and that gain is counted. One that runs out of steps may have up to 50 meV left. The size correction (after Kumagai and Oba) uses a static permittivity of 5.9 to 9.6 by axis.", "Only the nearest neighbours are listed, so longer bonds may be left out. In such a compound of Cr, HSE06's gap may be too wide as well as too narrow, and the levels' depths err with it. The edges' error also passes into the formation energies of charged states, and of those with a shallow or localised carrier.", "The remaining notes are on the crystal's structure and ground state.", "In a chromate or an alkali metal's vanadate, the gap in r²SCAN can be too wide, as four were by 15 to 23% in our tests."], "caution": "Some of these results are doubtful; see the notes after them.", "structure": {"cell": {"a": 5.485, "b": 8.314, "c": 6.345}, "sites": [["Mg", "4a", 0, 0, 0], ["Cr", "4c", 0, 0.3587, 0.25], ["O", "8f", 0, 0.2467, 0.0438], ["O", "8g", 0.2479, 0.973, 0.25]], "relaxed_in": "r²SCAN", "starting_structure": "a calculated one from the Materials Project"}, "values": {"host_band_gap_eV": 3.78, "stable_charges": [1, 0], "further_charges_may_be_stable": true, "transition_levels": [{"charges": "+1/0", "above_valence_band_eV": 2.62, "below_conduction_band_eV": 1.16, "kind": "electron localised at the defect"}], "formation_energy_with_fermi_level_at_valence_band_top_eV": {"+1": -1.25, "0": 1.37}, "formation_energy_with_fermi_level_in_mid_gap_eV": 0.64, "growth_for_these_energies": {"chemical_potentials_from_elements_at_0_K_eV": {"Al": -6.96, "Mg": -4.97}, "in_equilibrium_with": ["solid MgO from the Materials Project", "solid MgAl₂O₄ from the Materials Project", "solid MgCr₂O₄ from the Materials Project"]}, "unpaired_electrons": {"+1": 0, "0": 1}, "capture_of_a_carrier": {"charge_before": 0, "captures": "hole", "zero_phonon_line_eV": 2.62, "relaxation_energy_eV": 0.76, "mean_phonon_energy_meV": 92, "huang_rhys_factor": 8.2, "classical_barrier_to_nonradiative_capture_eV": 1.15, "emission_peak_if_radiative_eV": 1.87, "emission_width_at_300_K_eV": 0.64}}, "ground_state": {"method": "r²SCAN", "program": "our DFT code", "energy_above_hull_meV_per_atom": 0, "magnetic_order": "none"}, "notes_on_the_results": {"notes": ["Aligned by the mean electrostatic potential, HSE06's valence-band top lies 0.67 eV below r²SCAN's, and its conduction-band bottom 0.46 eV above r²SCAN's, whose gap is 2.65 eV with the supercell's settings. Unless it is said below, a deep level stays put while those edges move, so its depth changes by that edge's shift.", "At the level (+1/0) the electron is localised on a single Cr (one with 4 O neighbours). Its energy is taken from the orbital that it fills, in the distorted cell with that orbital empty, since r²SCAN would spread it out, and moves with the conduction-band bottom from r²SCAN to HSE06. It isn't known whether the defect can turn negative, since no starting structure put a second electron into the first one's distortion.", "At a charge of +1, it has 6 O at 1.91 to 1.94 Å, where Mg had 6 O at 2.07 to 2.10 Å. At a charge of 0 the defect has the localised electron. 68% of its orbital is on one Cr, with 18% in all on two O nearby. The Cr's 4 bonds to O, of 1.60 to 1.67 Å, lengthen by 0.04 Å.", "By these energies the crystal can't form from O₂ at 1000 K and 1 bar (−1.10 eV for O), so the growth that needs the least of that gas is taken, whether or not it is the best.", "At a charge of 0 the defect can capture a hole from the valence-band top, which frees 2.62 eV. The atoms then move, by 1.2 amu^½ Å in mass-weighted distance, and give 0.76 eV to phonons, so the emission peaks at 1.87 eV. Of that relaxation, 0.26 eV is the correction for the cell's size, mostly for the ions' polarisation beyond it. The motion and its forces are only those within the cell. By the forces that set off that motion, the phonons' mean energy is 92 meV, and so the Huang–Rhys factor is 8.2. That makes the band 0.62 eV wide at half its height in the cold, and 0.64 eV at 300 K. The two states' parabolas cross 1.2 eV up, which is the classical barrier to capture without light. Any error in HSE06's gap passes into these energies. Stiff modes rule the phonons' mean energy, so the Huang–Rhys factor is a lower bound. The hole is taken from its band's edge, though by this method it first traps itself in this crystal, by perhaps 0.25 eV, which would lower the zero-phonon line by as much. In our tests in GaN, this method's emission peaks were 0.15 to 0.9 eV too low.", "At a charge of −1 the extra electrons spread widely from each of the search's usual starting structures that settled in PBEsol, whose conduction band lies too low. So four distorted starting structures were relaxed again at a k-point where that band lies 0.13 eV higher. None gave a settled structure with those electrons localised in the gap. A DX centre isn't ruled out.", "By this method an electron also traps itself in the perfect crystal, by 0.43 eV, so no more than the rest of its depth binds it to the defect.", "With the Fermi level less than 1.25 eV above the valence-band top its energy is below zero, so it would form until it had pushed the Fermi level back."]}, "run_times": {"this_property": ["Our DFT code, r²SCAN single point (12 atoms, 60 k-points): 5 s on 4 vCPUs (AMD EPYC).", "Our DFT code, HSE06 single point with band energies (12 atoms, 84 k-points, bands at 1 k-point): 33 s on 16 vCPUs (AMD EPYC).", "Our DFT code, r²SCAN single point with band energies (12 atoms, 180 k-points, bands at 4 k-points): 7 s on 4 vCPUs (AMD EPYC).", "Our DFT code, r²SCAN DFPT Γ-point phonons, permittivity and Born charges with their ground state (12 atoms, 128 k-points, further k-points of its own for the field's response): 27 s on 16 vCPUs (AMD EPYC).", "pydefect, finite-size charge corrections, 15 runs: 2 to 4 s each on 4 vCPUs, summing to 36 s.", "Its runs, timed or not, include those on the perfect crystal, and any on an element, but not those behind its hull of competing phases."]}}